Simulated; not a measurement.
{"material": "amorphous SiO₂/largely crystalline HfO₂ with an oxide layer of 75% In and 25% Ti", "family": "dipole layers between amorphous silica and largely crystalline hafnia", "design": {"dopant": "In", "codopant": "Ti", "share": 25}, "added_cations_1e14_per_cm2": {"In": 5.44, "Ti": 1.81}, "method": "Learned potentials made this structure. NEP89 quenched the two films, and PET-MAD relaxed them, and then, with every mass set to 25 u, melted the middle of the stack at 5000 K, held it at 3200 K for 4.5 ps, cooled it to 1400 K in 9 ps and then to 100 K, and relaxed it. r²SCAN at 500 eV (PAW, Γ point, dipole correction) then relaxed it for up to 12 steps, towards 0.12 eV/Å. Atoms tagged 0 stayed where the potentials put them, and those tagged 2 moved as one body. The undoped stacks' and crystalline oxides' values were calculated beforehand in the DFT code, with the same PAW files. A threshold shift is the vacuum step of a blank, which is the same stack with a layer of HfO₂, less this stack's.", "check_against_measurements": "This method missed its check: for six elements, differences between mean shifts were 0.32 V off, where 0.25 was allowed and predicting no change gives 0.44. That supports a large change's direction, and not its size. The other quantities are unchecked. No measured shift was compared for In. Measured with Ti alone, in other stacks: about +0.25 V for 1 nm of its oxide (Maeng et al., Applied Physics Letters 96, 082905, 2010).", "limits": "There is no silicon channel, gate metal or fixed charge, and the layer was put at the interface by hand. The potentials have no explicit long-range electrostatics. PET-MAD's energies favour large dipoles more than r²SCAN's do, so it probably exaggerates differences between layers. The slab's free faces can set its gap. The melt's height is fixed by an assumed volume for each oxide, which the added thickness mostly repeats.", "note": "This is one small glass. Its step scatters from glass to glass by 0.6 to 1.2 V, depending on the layer, so only the mean of many is a prediction. A state's shares are as the DFT code divides it among the atoms, and another division would give other shares.", "zero_of_the_shifts": "The blank only adds HfO₂ to HfO₂, which should shift nothing, yet its vacuum step lies 0.26 ± 0.05 V from that of the stack with no layer, for an unknown cause. So the zero of these shifts is unsure by about that much, and those from the blank were mostly more negative than the measured ones. This layer's mean shift is negative from the blank and positive from the stack with no layer, so the calculation doesn't show which way it moves a threshold.", "threshold_shift_of_all_cells_V": {"mean": -0.043, "standard_error": 0.065, "cells": 127, "mean_from_the_stack_with_no_layer": 0.22}, "r2SCAN": {"vacuum_step_hafnia_less_silica_eV": -2.247, "slab_gap_eV": 3.086, "highest_filled_state_shares": {"O": 0.95, "Si": 0.03, "Hf": 0.0, "In": 0.01, "Ti": 0.0}, "lowest_empty_state_shares": {"O": 0.22, "Si": 0.01, "Hf": 0.03, "In": 0.01, "Ti": 0.74}, "threshold_shift_V": 1.499, "largest_force_left_eV_per_angstrom": 0.365, "dopants": {"In": {"effective_coordination_number": 4.7, "oxygen_bond_angstrom": 2.109, "share_of_its_oxygens_on_Si": 0.41, "share_of_its_oxygens_on_Hf": 0.55}, "Ti": {"effective_coordination_number": 4.71, "oxygen_bond_angstrom": 1.91, "share_of_its_oxygens_on_Si": 0.18, "share_of_its_oxygens_on_Hf": 0.73}}, "Si_O_Si_bridges": 42, "oxygens_on_one_Si": 12, "O_O_bonds": 0}, "structure_from_the_learned_potentials": {"cell_angstrom": [10.5, 10.5, 29.0], "elements": "O Si Si O Si Si O O O O O O O O Si Si O Si O O Si O Si O O O O O O O O O Si Si Si Si O Si O O O O O O O O O Si Si Si O O Si O Si Si Si O O Si O Si O O O O O O O O Si O O O O Hf O Hf Hf O O Hf O O Hf O O O O O O O O O Hf O O O O Hf Hf O Hf Hf Hf O O Hf O Hf O O Hf Hf Hf O Hf O Hf Hf O Hf O O O O O O O O O O O O Hf O O Hf O O Hf Hf O O O O O In In O O O Ti In O O O In O O O In Ti In O", "tags": "001111010100100111101010100001111000001110011111100001000101111000001001212112212111211222221112121212211222212222211212111111122121111222211212111111111111111111111", "positions_angstrom": [[3.792, 8.636, 7.85], [7.759, 6.128, 6.118], [9.943, 1.093, 9.668], [7.454, 8.707, 11.472], [0.281, 8.552, 9.202], [1.685, 0.678, 11.646], [2.529, 9.743, 5.921], [4.011, 5.162, 10.035], [0.84, 8.974, 7.725], [9.693, 7.331, 9.197], [9.82, 1.981, 8.253], [0.315, 0.647, 6.233], [0.699, 1.505, 10.638], [5.934, 2.507, 5.827], [5.158, 8.145, 8.592], [6.214, 0.403, 13.617], [8.138, 3.622, 11.986], [3.132, 1.415, 9.215], [5.458, 9.872, 12.566], [5.305, 6.587, 8.209], [0.396, 1.54, 14.118], [7.894, 6.068, 7.728], [5.48, 5.547, 12.971], [7.062, 10.428, 5.781], [6.45, 3.059, 9.971], [6.581, 5.103, 5.669], [7.075, 1.338, 7.979], [5.059, 8.904, 5.544], [7.426, 7.683, 5.708], [5.138, 8.508, 10.174], [1.532, 8.068, 10.095], [6.264, 0.39, 10.299], [7.288, 4.248, 10.77], [0.003, 4.905, 6.256], [1.467, 10.311, 7.006], [2.9, 5.617, 6.05], [6.392, 8.9, 7.849], [5.436, 4.038, 6.135], [3.841, 3.199, 11.842], [3.922, 5.97, 12.829], [8.692, 1.476, 10.628], [0.161, 3.307, 6.103], [8.515, 2.015, 5.93], [6.266, 5.27, 11.569], [1.17, 9.776, 12.181], [1.742, 4.799, 11.214], [2.767, 2.974, 9.463], [8.468, 2.062, 12.123], [6.114, 1.599, 9.244], [7.073, 1.446, 6.361], [10.377, 5.223, 7.855], [4.625, 1.343, 8.559], [3.629, 8.592, 6.215], [8.426, 5.015, 9.891], [6.535, 8.962, 6.21], [9.963, 1.967, 6.633], [4.356, 5.309, 8.474], [9.753, 1.958, 13.073], [9.2, 5.596, 5.535], [3.015, 3.999, 10.686], [3.033, 0.648, 10.693], [6.111, 9.493, 11.084], [10.007, 9.97, 9.563], [1.372, 5.433, 5.582], [4.016, 4.548, 5.463], [2.956, 5.472, 7.676], [5.168, 4.098, 7.75], [2.117, 0.875, 8.08], [1.817, 1.52, 13.159], [3.246, 7.139, 5.643], [9.157, 5.873, 8.708], [7.158, 1.409, 12.782], [4.306, 7.578, 23.537], [7.964, 1.347, 19.295], [0.809, 10.392, 23.492], [6.055, 0.209, 19.397], [0.874, 5.443, 15.784], [0.808, 3.773, 22.002], [4.309, 9.024, 22.015], [1.771, 7.134, 13.399], [6.06, 5.188, 21.52], [0.896, 8.346, 17.859], [7.755, 6.472, 19.565], [5.835, 1.726, 17.962], [4.308, 3.772, 22.004], [6.056, 4.195, 17.542], [2.298, 6.943, 18.345], [6.06, 10.438, 21.53], [0.808, 5.138, 23.477], [7.806, 10.392, 23.491], [7.81, 5.139, 23.477], [2.558, 5.186, 21.521], [7.713, 3.972, 19.736], [6.268, 6.621, 13.942], [3.991, 2.825, 13.734], [7.806, 2.334, 23.533], [7.901, 5.658, 16.015], [7.806, 7.579, 23.535], [4.258, 9.282, 19.902], [6.057, 6.434, 23.107], [2.591, 5.906, 14.78], [4.306, 2.332, 23.535], [0.808, 9.026, 22.017], [7.673, 2.756, 17.898], [5.989, 5.62, 15.966], [2.559, 2.658, 21.72], [9.558, 7.911, 21.725], [7.808, 9.025, 22.016], [9.557, 10.438, 21.535], [6.063, 5.388, 19.346], [6.057, 7.911, 21.724], [2.557, 10.439, 21.532], [9.557, 6.433, 23.107], [9.556, 1.191, 23.116], [2.558, 6.434, 23.107], [5.93, 6.788, 17.679], [9.442, 5.232, 19.321], [0.808, 2.334, 23.531], [4.229, 8.052, 18.277], [6.057, 1.187, 23.114], [2.848, 3.924, 14.816], [9.704, 0.268, 19.499], [10.304, 0.062, 14.684], [4.381, 3.994, 19.83], [0.804, 1.371, 19.554], [4.072, 6.521, 15.904], [9.922, 6.859, 18.13], [9.557, 2.659, 21.721], [4.312, 10.39, 23.489], [0.772, 9.247, 19.816], [4.309, 5.138, 23.477], [4.403, 6.553, 19.665], [0.813, 4.591, 19.819], [7.851, 9.38, 19.849], [2.519, 0.287, 19.375], [9.559, 5.186, 21.519], [6.056, 2.659, 21.72], [7.807, 3.773, 22.002], [2.558, 7.912, 21.725], [9.529, 3.805, 17.826], [2.692, 5.305, 19.415], [2.558, 1.189, 23.114], [5.866, 9.334, 17.973], [0.808, 7.578, 23.536], [2.892, 1.574, 17.787], [9.412, 7.544, 13.875], [5.464, 4.281, 14.085], [2.245, 6.761, 11.437], [9.656, 6.663, 15.792], [2.673, 9.403, 17.836], [2.818, 4.08, 17.838], [7.256, 10.0, 14.513], [4.2, 2.581, 18.386], [7.553, 8.168, 13.429], [8.33, 8.527, 16.323], [8.229, 1.355, 16.507], [9.94, 10.006, 17.624], [7.67, 8.056, 18.21], [4.266, 1.344, 19.835], [5.055, 1.261, 14.345], [0.818, 8.148, 15.891], [1.017, 3.65, 16.871], [8.876, 10.287, 15.986], [0.602, 8.754, 13.847], [0.571, 2.37, 15.426]]}, "structure_after_r2SCAN": {"cell_angstrom": [10.5, 10.5, 29.0], "elements": "O Si Si O Si Si O O O O O O O O Si Si O Si O O Si O Si O O O O O O O O O Si Si Si Si O Si O O O O O O O O O Si Si Si O O Si O Si Si Si O O Si O Si O O O O O O O O Si O O O O Hf O Hf Hf O O Hf O O Hf O O O O O O O O O Hf O O O O Hf Hf O Hf Hf Hf O O Hf O Hf O O Hf Hf Hf O Hf O Hf Hf O Hf O O O O O O O O O O O O Hf O O Hf O O Hf Hf O O O O O In In O O O Ti In O O O In O O O In Ti In O", "tags": "001111010100100111101010100001111000001110011111100001000101111000001001212112212111211222221112121212211222212222211212111111122121111222211212111111111111111111111", "positions_angstrom": [[3.792, 8.636, 7.85], [7.759, 6.128, 6.118], [9.923, 1.1, 9.655], [7.364, 8.791, 11.556], [0.243, 8.563, 9.182], [1.716, 0.643, 11.558], [2.529, 9.743, 5.921], [3.961, 5.138, 10.007], [0.84, 8.974, 7.725], [9.654, 7.344, 9.196], [9.82, 1.981, 8.253], [0.315, 0.647, 6.233], [0.708, 1.473, 10.599], [5.934, 2.507, 5.827], [5.158, 8.145, 8.592], [6.044, 0.535, 13.518], [8.072, 3.675, 12.009], [3.138, 1.422, 9.176], [5.289, 10.008, 12.482], [5.305, 6.587, 8.209], [0.362, 1.413, 13.993], [7.894, 6.068, 7.728], [5.375, 5.616, 12.716], [7.062, 10.428, 5.781], [6.446, 3.058, 9.956], [6.581, 5.103, 5.669], [7.075, 1.338, 7.979], [5.059, 8.904, 5.544], [7.426, 7.683, 5.708], [5.114, 8.523, 10.166], [1.484, 8.109, 10.086], [6.278, 0.406, 10.275], [7.297, 4.255, 10.716], [0.003, 4.905, 6.256], [1.467, 10.311, 7.006], [2.9, 5.617, 6.05], [6.392, 8.9, 7.849], [5.436, 4.038, 6.135], [3.639, 3.229, 11.744], [3.958, 6.284, 12.47], [8.703, 1.525, 10.634], [0.161, 3.307, 6.103], [8.515, 2.015, 5.93], [6.271, 5.332, 11.395], [1.231, 9.747, 12.118], [1.581, 4.828, 10.971], [2.712, 2.967, 9.336], [8.442, 2.122, 12.112], [6.109, 1.608, 9.229], [7.073, 1.446, 6.361], [10.377, 5.223, 7.855], [4.625, 1.343, 8.559], [3.629, 8.592, 6.215], [8.48, 4.956, 9.863], [6.535, 8.962, 6.21], [9.963, 1.967, 6.633], [4.356, 5.309, 8.474], [9.746, 2.072, 13.058], [9.2, 5.596, 5.535], [2.862, 4.008, 10.546], [3.068, 0.652, 10.644], [6.036, 9.542, 11.077], [9.954, 9.976, 9.548], [1.372, 5.433, 5.582], [4.016, 4.548, 5.463], [2.956, 5.472, 7.676], [5.168, 4.098, 7.75], [2.117, 0.875, 8.08], [1.803, 1.495, 13.063], [3.246, 7.139, 5.643], [9.157, 5.873, 8.708], [7.157, 1.422, 12.77], [4.173, 7.694, 23.04], [7.847, 1.433, 18.794], [0.675, 10.508, 22.995], [5.894, 0.204, 18.889], [0.552, 5.198, 15.75], [0.675, 3.888, 21.505], [4.175, 9.14, 21.518], [1.575, 6.895, 13.197], [5.927, 5.303, 21.023], [0.73, 8.372, 17.442], [7.634, 6.525, 19.179], [5.735, 1.688, 17.465], [4.174, 3.887, 21.507], [5.691, 4.14, 17.182], [2.033, 6.982, 17.976], [5.927, 10.553, 21.033], [0.674, 5.253, 22.98], [7.672, 10.507, 22.994], [7.677, 5.254, 22.98], [2.425, 5.302, 21.024], [7.534, 4.038, 19.247], [6.174, 6.595, 13.813], [3.668, 2.87, 13.616], [7.672, 2.45, 23.036], [7.707, 5.176, 15.802], [7.672, 7.694, 23.038], [4.133, 9.404, 19.368], [5.924, 6.549, 22.61], [2.159, 6.078, 14.898], [4.172, 2.448, 23.038], [0.675, 9.141, 21.52], [7.504, 2.843, 17.402], [5.804, 5.546, 15.618], [2.425, 2.773, 21.222], [9.425, 8.027, 21.228], [7.674, 9.14, 21.518], [9.423, 10.553, 21.038], [5.927, 5.467, 18.906], [5.924, 8.026, 21.227], [2.424, 10.554, 21.035], [9.424, 6.548, 22.61], [9.423, 1.306, 22.619], [2.424, 6.549, 22.61], [5.953, 6.788, 17.223], [9.29, 5.258, 18.877], [0.674, 2.45, 23.034], [4.114, 8.042, 17.613], [5.924, 1.302, 22.616], [2.678, 4.172, 14.598], [9.558, 0.37, 18.995], [10.121, -0.087, 14.354], [4.266, 4.09, 19.407], [0.667, 1.467, 18.785], [3.85, 6.76, 15.851], [9.715, 6.896, 17.703], [9.423, 2.774, 21.224], [4.178, 10.506, 22.992], [0.646, 9.377, 19.34], [4.175, 5.253, 22.98], [4.264, 6.644, 19.082], [0.685, 4.589, 19.343], [7.696, 9.46, 19.372], [2.448, 0.346, 18.83], [9.425, 5.302, 21.022], [5.922, 2.774, 21.223], [7.673, 3.889, 21.505], [2.425, 8.028, 21.228], [9.396, 3.714, 17.519], [2.57, 5.367, 18.955], [2.424, 1.304, 22.617], [5.759, 9.319, 17.448], [0.674, 7.694, 23.039], [2.871, 1.634, 17.275], [9.263, 7.275, 13.541], [5.221, 4.349, 13.813], [2.314, 6.726, 11.274], [9.375, 6.374, 15.452], [2.512, 9.432, 17.329], [2.746, 4.128, 17.424], [6.988, 10.067, 14.467], [4.164, 2.668, 17.936], [7.437, 8.188, 13.489], [8.19, 8.328, 15.754], [8.203, 1.433, 16.063], [9.612, 9.862, 17.21], [7.626, 8.086, 17.764], [4.157, 1.452, 19.371], [4.931, 1.439, 14.24], [0.862, 7.871, 15.503], [0.888, 3.358, 16.842], [8.64, 10.298, 15.578], [0.39, 8.544, 13.498], [0.716, 1.994, 15.4]]}, "run_times": ["melt and quench of 2 cells with the learned potential PET-MAD, 64 runs (165 atoms): 2,012 to 5,506 s each on 4 vCPUs (AMD EPYC, Intel Xeon).", "r²SCAN relaxation, 127 runs (165 atoms): 102 to 1,129 s each on 16 vCPUs (AMD EPYC, Intel Xeon).", "HSE06 single point, 4 runs (165 atoms): 474 to 1,427 s each on 16 vCPUs (AMD EPYC, Intel Xeon)."]}